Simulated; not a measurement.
{"material": "amorphous Si₀.₉Hf₀.₁O₂ on 4H-SiC", "family": "amorphous insulators on GaN and silicon carbide", "design": {"channel": "4H-SiC", "host": "Si", "guest": "Hf", "share": 0.1, "nitrogen": 0}, "what": "one periodic stack of amorphous Si₀.₉Hf₀.₁O₂ and 4H-SiC(0001), with two interfaces", "formula": "Hf4C120H24O84Si152", "method": "Quenched from the melt with the learned potential PET-MAD, and partly relaxed in r²SCAN with the channel's inner planes held. The barriers use this stack's line-up, HSE06 edges for the channel, and dielectric-dependent PBE0 edges for the vibrating glass. The channel is two mirrored halves, whose backs are capped with hydrogen and face each other across a gap.", "check_against_measurements": {"summary": "Barriers for holes were compared with 18 photoemission values from three groups, mostly of simple oxides on GaN. A change of insulator within one group's values was 0.63 eV off, against 1.03 eV for predicting no change, but among the metal oxides alone it was hardly better than predicting no change. Barriers for electrons failed the same check (1.6 eV off, no better than no change), and oxynitrides, the interface's own dipole and the other properties are unchecked.", "properties": {"barrier for holes": {"bar": "missed, with an error in a change of 0.63 eV, where 0.5 was allowed and predicting no change gives 1.03", "least_change_taken_as_resolved": "0.65 eV"}}, "failed": {"barrier for electrons": "an error in a change of 1.63 eV, against a bar of 0.50 and 1.60 for predicting no change"}}, "known_limit": "Against 12 measured cases on GaN and SiC, ten of this method's conduction edges were within about 0.8 eV, as often high as low. MgO's was about 3 eV too low, and that of an oxide of Al and Ti 1.5 eV too high. So a change in the barrier for electrons between insulators was no better than predicting none.", "caveats": ["By our own rule, a cell is partly crystallised if its cations' strongest Bragg peak is over half a perfect crystal's. Glassy ones have 0.15 to 0.4 of it, and some lie between.", "The hybrid's gaps of these glasses can miss those of real films by about 2 eV either way. Silica's is 9.9 eV against a measured 8.9 (Afanas'ev and Stesmans, 2000), and MgO's barriers on GaN are 2.3 eV for holes and 0.1 for electrons, against a measured 1.2 and 2.8 (Supardan and colleagues, 2019)."], "against_photoemission": "This very pair wasn't compared. In the check's SiO₂ on 4H-SiC, the insulator's conduction edge over the channel's valence edge is 0.13 eV above one group's measured value, and the barrier for holes is 0.88 eV above one group's measured value. This design may miss by another amount.", "quench_ps": 13.8, "partly_crystallised": false, "strongest_bragg_peak_of_the_cations": 0.214, "barriers_ev": {"electrons": 2.166, "holes": 3.829}, "r2scan_gap_at_one_k_point_ev": 0.127, "largest_force_left_ev_angstrom": 0.124, "structure_from_learned_potential": {"lattice_angstrom": [[9.228, 5.328, 0.0], [-9.228, 5.328, 0.0], [0.0, 0.0, 47.211]], "sites_fractional": [["Si", 0.0102, 0.5111, 0.5832], ["Si", 0.1754, 0.8458, 0.5795], ["Si", 0.9978, 0.002, 0.5817], ["Si", 0.1706, 0.3387, 0.581], ["Si", 0.329, 0.6673, 0.5819], ["Si", 0.3367, 0.1774, 0.5806], ["Si", 0.503, 0.5056, 0.5798], ["Si", 0.6712, 0.8347, 0.5816], ["Si", 0.5014, 0.0065, 0.5814], ["Si", 0.6696, 0.3386, 0.5812], ["Si", 0.8401, 0.6684, 0.58], ["Si", 0.8368, 0.1724, 0.5803], ["C", 0.1694, 0.6748, 0.5668], ["C", 0.3396, 0.0115, 0.5666], ["C", 0.1655, 0.1687, 0.5678], ["C", 0.3354, 0.5045, 0.5668], ["C", 0.5018, 0.8359, 0.5694], ["C", 0.5043, 0.3393, 0.5668], ["C", 0.6714, 0.6695, 0.5674], ["C", 0.8338, 0.0033, 0.5673], ["C", 0.6686, 0.1707, 0.5678], ["C", 0.8387, 0.5012, 0.5678], ["C", 0.0037, 0.839, 0.5674], ["C", 0.0048, 0.3404, 0.5684], ["Si", 0.1667, 0.6676, 0.5274], ["Si", 0.3346, 0.0023, 0.527], ["Si", 0.166, 0.1665, 0.5276], ["Si", 0.3333, 0.5008, 0.5273], ["Si", 0.5001, 0.8335, 0.5282], ["Si", 0.5008, 0.3341, 0.5271], ["Si", 0.6672, 0.6669, 0.5273], ["Si", 0.8333, 0.0004, 0.5274], ["Si", 0.6666, 0.1672, 0.5275], ["Si", 0.8346, 0.4999, 0.5276], ["Si", 0.0007, 0.8345, 0.5273], ["Si", 0.0012, 0.3352, 0.5278], ["C", 0.1667, 0.5, 0.5139], ["C", 0.3333, 0.8333, 0.5139], ["C", 0.1667, 1.0, 0.5139], ["C", 0.3333, 0.3333, 0.5139], ["C", 0.5, 0.6667, 0.5139], ["C", 0.5, 0.1667, 0.5139], ["C", 0.6667, 0.5, 0.5139], ["C", 0.8333, 0.8333, 0.5139], ["C", 0.6667, 1.0, 0.5139], ["C", 0.8333, 0.3333, 0.5139], ["C", 0.0, 0.6667, 0.5139], ["C", 0.0, 0.1667, 0.5139], ["Si", 0.1667, 0.5, 0.4738], ["Si", 0.3333, 0.8333, 0.4738], ["Si", 0.1667, 1.0, 0.4738], ["Si", 0.3333, 0.3333, 0.4738], ["Si", 0.5, 0.6667, 0.4738], ["Si", 0.5, 0.1667, 0.4738], ["Si", 0.6667, 0.5, 0.4738], ["Si", 0.8333, 0.8333, 0.4738], ["Si", 0.6667, 1.0, 0.4738], ["Si", 0.8333, 0.3333, 0.4738], ["Si", 0.0, 0.6667, 0.4738], ["Si", 0.0, 0.1667, 0.4738], ["C", 0.1667, 0.6667, 0.4604], ["C", 0.3333, 0.0, 0.4604], ["C", 0.1667, 0.1667, 0.4604], ["C", 0.3333, 0.5, 0.4604], ["C", 0.5, 0.8333, 0.4604], ["C", 0.5, 0.3333, 0.4604], ["C", 0.6667, 0.6667, 0.4604], ["C", 0.8333, 0.0, 0.4604], ["C", 0.6667, 0.1667, 0.4604], ["C", 0.8333, 0.5, 0.4604], ["C", 0.0, 0.8333, 0.4604], ["C", 0.0, 0.3333, 0.4604], ["Si", 0.1667, 0.6667, 0.4205], ["Si", 0.3333, 0.0, 0.4205], ["Si", 0.1667, 0.1667, 0.4205], ["Si", 0.3333, 0.5, 0.4205], ["Si", 0.5, 0.8333, 0.4205], ["Si", 0.5, 0.3333, 0.4205], ["Si", 0.6667, 0.6667, 0.4205], ["Si", 0.8333, 0.0, 0.4205], ["Si", 0.6667, 0.1667, 0.4205], ["Si", 0.8333, 0.5, 0.4205], ["Si", 0.0, 0.8333, 0.4205], ["Si", 0.0, 0.3333, 0.4205], ["C", 1.0, 0.5, 0.4073], ["C", 0.1667, 0.8333, 0.4073], ["C", 0.0, 0.0, 0.4073], ["C", 0.1667, 0.3333, 0.4073], ["C", 0.3333, 0.6667, 0.4073], ["C", 0.3333, 0.1667, 0.4073], ["C", 0.5, 0.5, 0.4073], ["C", 0.6667, 0.8333, 0.4073], ["C", 0.5, 1.0, 0.4073], ["C", 0.6667, 0.3333, 0.4073], ["C", 0.8333, 0.6667, 0.4073], ["C", 0.8333, 0.1667, 0.4073], ["Si", 1.0, 0.5, 0.3671], ["Si", 0.1667, 0.8333, 0.3671], ["Si", 0.0, 0.0, 0.3671], ["Si", 0.1667, 0.3333, 0.3671], ["Si", 0.3333, 0.6667, 0.3671], ["Si", 0.3333, 0.1667, 0.3671], ["Si", 0.5, 0.5, 0.3671], ["Si", 0.6667, 0.8333, 0.3671], ["Si", 0.5, 1.0, 0.3671], ["Si", 0.6667, 0.3333, 0.3671], ["Si", 0.8333, 0.6667, 0.3671], ["Si", 0.8333, 0.1667, 0.3671], ["C", 0.1667, 0.6667, 0.3538], ["C", 0.3333, 0.0, 0.3538], ["C", 0.1667, 0.1667, 0.3538], ["C", 0.3333, 0.5, 0.3538], ["C", 0.5, 0.8333, 0.3538], ["C", 0.5, 0.3333, 0.3538], ["C", 0.6667, 0.6667, 0.3538], ["C", 0.8333, 0.0, 0.3538], ["C", 0.6667, 0.1667, 0.3538], ["C", 0.8333, 0.5, 0.3538], ["C", 0.0, 0.8333, 0.3538], ["C", 0.0, 0.3333, 0.3538], ["H", 0.1667, 0.6667, 0.3311], ["H", 0.3333, 0.0, 0.3311], ["H", 0.1667, 0.1667, 0.3311], ["H", 0.3333, 0.5, 0.3311], ["H", 0.5, 0.8333, 0.3311], ["H", 0.5, 0.3333, 0.3311], ["H", 0.6667, 0.6667, 0.3311], ["H", 0.8333, 0.0, 0.3311], ["H", 0.6667, 0.1667, 0.3311], ["H", 0.8333, 0.5, 0.3311], ["H", 0.0, 0.8333, 0.3311], ["H", 0.0, 0.3333, 0.3311], ["Si", 0.9987, 0.4965, 0.0025], ["Si", 0.1582, 0.822, 0.9984], ["Si", 0.0005, 0.0032, 0.0006], ["Si", 0.165, 0.3356, 0.9993], ["Si", 0.3333, 0.6686, 0.0021], ["Si", 0.3368, 0.162, 0.9981], ["Si", 0.4989, 0.4996, 0.0075], ["Si", 0.6682, 0.8404, 0.9997], ["Si", 0.499, 0.0001, 0.0005], ["Si", 0.6643, 0.3281, 0.9984], ["Si", 0.827, 0.667, 0.9981], ["Si", 0.8327, 0.1678, 0.0026], ["C", 0.1652, 0.665, 0.0148], ["C", 0.3273, 0.9931, 0.0125], ["C", 0.172, 0.1707, 0.0116], ["C", 0.3321, 0.4995, 0.014], ["C", 0.5001, 0.8346, 0.0134], ["C", 0.5001, 0.3322, 0.0129], ["C", 0.6646, 0.6692, 0.0131], ["C", 0.8342, 0.0003, 0.0146], ["C", 0.6633, 0.1665, 0.0145], ["C", 0.8293, 0.4993, 0.0114], ["C", 0.996, 0.8309, 0.012], ["C", 0.0016, 0.3325, 0.0151], ["Si", 0.1666, 0.6674, 0.054], ["Si", 0.3314, 0.9981, 0.0528], ["Si", 0.1677, 0.1675, 0.0526], ["Si", 0.3323, 0.4995, 0.0544], ["Si", 0.5003, 0.8345, 0.0534], ["Si", 0.4999, 0.3322, 0.0538], ["Si", 0.6673, 0.6681, 0.0539], ["Si", 0.8334, 1.0, 0.0538], ["Si", 0.666, 0.1669, 0.0537], ["Si", 0.8324, 0.4998, 0.0527], ["Si", 0.9994, 0.8326, 0.0527], ["Si", 0.0006, 0.3329, 0.0541], ["C", 0.1667, 0.5, 0.0666], ["C", 0.3333, 0.8333, 0.0666], ["C", 0.1667, 1.0, 0.0666], ["C", 0.3333, 0.3333, 0.0666], ["C", 0.5, 0.6667, 0.0666], ["C", 0.5, 0.1667, 0.0666], ["C", 0.6667, 0.5, 0.0666], ["C", 0.8333, 0.8333, 0.0666], ["C", 0.6667, 1.0, 0.0666], ["C", 0.8333, 0.3333, 0.0666], ["C", 0.0, 0.6667, 0.0666], ["C", 0.0, 0.1667, 0.0666], ["Si", 0.1667, 0.5, 0.1067], ["Si", 0.3333, 0.8333, 0.1067], ["Si", 0.1667, 1.0, 0.1067], ["Si", 0.3333, 0.3333, 0.1067], ["Si", 0.5, 0.6667, 0.1067], ["Si", 0.5, 0.1667, 0.1067], ["Si", 0.6667, 0.5, 0.1067], ["Si", 0.8333, 0.8333, 0.1067], ["Si", 0.6667, 1.0, 0.1067], ["Si", 0.8333, 0.3333, 0.1067], ["Si", 0.0, 0.6667, 0.1067], ["Si", 0.0, 0.1667, 0.1067], ["C", 0.1667, 0.6667, 0.12], ["C", 0.3333, 0.0, 0.12], ["C", 0.1667, 0.1667, 0.12], ["C", 0.3333, 0.5, 0.12], ["C", 0.5, 0.8333, 0.12], ["C", 0.5, 0.3333, 0.12], ["C", 0.6667, 0.6667, 0.12], ["C", 0.8333, 0.0, 0.12], ["C", 0.6667, 0.1667, 0.12], ["C", 0.8333, 0.5, 0.12], ["C", 0.0, 0.8333, 0.12], ["C", 0.0, 0.3333, 0.12], ["Si", 0.1667, 0.6667, 0.16], ["Si", 0.3333, 0.0, 0.16], ["Si", 0.1667, 0.1667, 0.16], ["Si", 0.3333, 0.5, 0.16], ["Si", 0.5, 0.8333, 0.16], ["Si", 0.5, 0.3333, 0.16], ["Si", 0.6667, 0.6667, 0.16], ["Si", 0.8333, 0.0, 0.16], ["Si", 0.6667, 0.1667, 0.16], ["Si", 0.8333, 0.5, 0.16], ["Si", 0.0, 0.8333, 0.16], ["Si", 0.0, 0.3333, 0.16], ["C", 1.0, 0.5, 0.1732], ["C", 0.1667, 0.8333, 0.1732], ["C", 0.0, 0.0, 0.1732], ["C", 0.1667, 0.3333, 0.1732], ["C", 0.3333, 0.6667, 0.1732], ["C", 0.3333, 0.1667, 0.1732], ["C", 0.5, 0.5, 0.1732], ["C", 0.6667, 0.8333, 0.1732], ["C", 0.5, 1.0, 0.1732], ["C", 0.6667, 0.3333, 0.1732], ["C", 0.8333, 0.6667, 0.1732], ["C", 0.8333, 0.1667, 0.1732], ["Si", 1.0, 0.5, 0.2133], ["Si", 0.1667, 0.8333, 0.2133], ["Si", 0.0, 0.0, 0.2133], ["Si", 0.1667, 0.3333, 0.2133], ["Si", 0.3333, 0.6667, 0.2133], ["Si", 0.3333, 0.1667, 0.2133], ["Si", 0.5, 0.5, 0.2133], ["Si", 0.6667, 0.8333, 0.2133], ["Si", 0.5, 1.0, 0.2133], ["Si", 0.6667, 0.3333, 0.2133], ["Si", 0.8333, 0.6667, 0.2133], ["Si", 0.8333, 0.1667, 0.2133], ["C", 0.1667, 0.6667, 0.2267], ["C", 0.3333, 0.0, 0.2267], ["C", 0.1667, 0.1667, 0.2267], ["C", 0.3333, 0.5, 0.2267], ["C", 0.5, 0.8333, 0.2267], ["C", 0.5, 0.3333, 0.2267], ["C", 0.6667, 0.6667, 0.2267], ["C", 0.8333, 0.0, 0.2267], ["C", 0.6667, 0.1667, 0.2267], ["C", 0.8333, 0.5, 0.2267], ["C", 0.0, 0.8333, 0.2267], ["C", 0.0, 0.3333, 0.2267], ["H", 0.1667, 0.6667, 0.2494], ["H", 0.3333, 0.0, 0.2494], ["H", 0.1667, 0.1667, 0.2494], ["H", 0.3333, 0.5, 0.2494], ["H", 0.5, 0.8333, 0.2494], ["H", 0.5, 0.3333, 0.2494], ["H", 0.6667, 0.6667, 0.2494], ["H", 0.8333, 0.0, 0.2494], ["H", 0.6667, 0.1667, 0.2494], ["H", 0.8333, 0.5, 0.2494], ["H", 0.0, 0.8333, 0.2494], ["H", 0.0, 0.3333, 0.2494], ["Si", 0.2059, 0.6133, 0.824], ["Si", 0.5272, 0.638, 0.722], ["Si", 0.0125, 0.0329, 0.9326], ["O", 0.6403, 0.3041, 0.9642], ["O", 0.0093, 0.0195, 0.9669], ["Si", 0.3413, 0.9413, 0.6358], ["O", 0.4982, 0.1876, 0.8627], ["O", 0.417, 0.0994, 0.9163], ["Si", 0.8665, 0.1246, 0.7466], ["O", 0.1329, 0.7048, 0.8125], ["O", 0.5588, 0.3275, 0.6687], ["O", 0.2153, 0.8158, 0.7629], ["O", 0.7475, 0.1898, 0.8592], ["O", 0.6146, 0.6783, 0.8062], ["O", 0.1, 0.1288, 0.6838], ["O", 0.1845, 0.8489, 0.9125], ["O", 0.0665, 0.7105, 0.6542], ["O", 0.691, 0.8255, 0.6159], ["O", 0.6493, 0.1502, 0.9239], ["O", 0.1637, 0.6518, 0.7172], ["O", 0.6474, 0.4643, 0.79], ["Si", 0.6281, 0.7468, 0.8895], ["O", 0.3048, 0.2125, 0.8318], ["O", 0.6165, 0.813, 0.7284], ["O", 0.8406, 0.1775, 0.6145], ["O", 0.1558, 0.5955, 0.9255], ["O", 0.3403, 0.2097, 0.6151], ["O", 0.696, 0.075, 0.7467], ["O", 0.2256, 0.0258, 0.8725], ["O", 0.7954, 0.0024, 0.6569], ["O", 0.9247, 0.6237, 0.7784], ["Si", 0.8274, 0.1641, 0.6482], ["Si", 0.9053, 0.6713, 0.6464], ["O", 0.4562, 0.6537, 0.8808], ["O", 0.9752, 0.2708, 0.6646], ["O", 0.3401, 0.9841, 0.8252], ["Si", 0.2444, 0.8173, 0.7278], ["Si", 0.0367, 0.2323, 0.692], ["O", 0.2024, 0.8758, 0.6134], ["Si", 0.7529, 0.7581, 0.8276], ["O", 0.8328, 0.4164, 0.8204], ["Si", 0.3035, 0.2426, 0.7984], ["O", 0.6667, 0.3418, 0.6157], ["O", 0.1933, 0.3427, 0.6157], ["Hf", 0.5756, 0.0804, 0.8831], ["O", 0.6546, 0.8987, 0.9032], ["Hf", 0.4477, 0.0285, 0.7901], ["O", 0.9234, 0.6284, 0.9241], ["O", 0.1821, 0.9154, 0.7159], ["O", 0.1133, 0.1825, 0.7953], ["Hf", 0.2508, 0.0845, 0.6911], ["O", 0.5338, 0.5743, 0.753], ["O", 0.36, 0.1571, 0.7796], ["Si", 0.1785, 0.6487, 0.6406], ["Hf", 0.7335, 0.028, 0.9387], ["Si", 0.5458, 0.5376, 0.7851], ["O", 0.8286, 0.6579, 0.827], ["Si", 0.0829, 0.7621, 0.7851], ["O", 0.5084, 0.0122, 0.9656], ["Si", 0.5147, 0.1519, 0.9471], ["O", 0.3728, 0.1583, 0.9649], ["O", 0.488, 0.0154, 0.616], ["O", 0.3737, 0.6112, 0.7118], ["O", 0.921, 0.8668, 0.9226], ["O", 0.6738, 0.6552, 0.9119], ["Si", 0.0372, 0.2998, 0.7953], ["Si", 0.0952, 0.7091, 0.9318], ["Si", 0.6927, 0.3501, 0.6495], ["O", 0.6335, 0.1544, 0.8072], ["O", 0.3811, 0.4147, 0.7942], ["Si", 0.3423, 0.3554, 0.6278], ["O", 0.8302, 0.1736, 0.9693], ["O", 0.0328, 0.5308, 0.6174], ["O", 0.3837, 0.7118, 0.8269], ["O", 0.1728, 0.3723, 0.9646], ["O", 0.4257, 0.8797, 0.8734], ["Si", 0.247, 0.0172, 0.9059], ["O", 0.9755, 0.9903, 0.6165], ["O", 0.7165, 0.2165, 0.6587], ["O", 0.5736, 0.5546, 0.6992], ["O", 0.9671, 0.2771, 0.7643], ["O", 0.1752, 0.0988, 0.9218], ["O", 0.3534, 0.3784, 0.6619], ["O", 0.4218, 0.9075, 0.7247], ["O", 0.3338, 0.0513, 0.658], ["Si", 0.8319, 0.8988, 0.6371], ["O", 0.1925, 0.601, 0.8592], ["Si", 0.9786, 0.993, 0.7909], ["O", 0.1828, 0.5463, 0.6663], ["Si", 0.1666, 0.5178, 0.9541], ["O", 0.8674, 0.9237, 0.817], ["O", 0.8963, 0.0064, 0.7638], ["Si", 0.3707, 0.7173, 0.8622], ["O", 0.9103, 0.2196, 0.8179], ["O", 0.7162, 0.7749, 0.8599], ["O", 0.8627, 0.7936, 0.6578], ["O", 0.9307, 0.1151, 0.9229], ["O", 0.4914, 0.8804, 0.7746], ["Si", 0.8078, 0.5351, 0.8038], ["Si", 0.8208, 0.6988, 0.93], ["O", 0.81, 0.5107, 0.6596], ["Si", 0.4746, 0.393, 0.6854], ["O", 0.6748, 0.8598, 0.9659], ["Si", 0.2119, 0.5494, 0.6993], ["O", 0.067, 0.9074, 0.7896], ["O", 0.3851, 0.2719, 0.7095], ["O", 0.1346, 0.3812, 0.7095], ["O", 0.317, 0.6496, 0.9679], ["O", 0.9108, 0.135, 0.7147], ["O", 0.8533, 0.6657, 0.6138], ["O", 0.1322, 0.7845, 0.9644], ["O", 0.487, 0.4938, 0.6145], ["O", 0.1474, 0.4621, 0.8058], ["Si", 0.7753, 0.2445, 0.8268], ["O", 0.3238, 0.8065, 0.6535], ["Si", 0.5555, 0.9111, 0.7426], ["Si", 0.3432, 0.1011, 0.8476], ["O", 0.016, 0.493, 0.9686], ["O", 0.7934, 0.668, 0.9644], ["O", 0.2998, 0.6501, 0.6154]]}, "structure_after_r2scan": {"lattice_angstrom": [[9.228, 5.328, 0.0], [-9.228, 5.328, 0.0], [0.0, 0.0, 47.211]], "sites_fractional": [["Si", 0.0094, 0.5082, 0.5825], ["Si", 0.1739, 0.8426, 0.579], ["Si", 0.9972, 0.9996, 0.5811], ["Si", 0.1698, 0.336, 0.5804], ["Si", 0.3288, 0.6652, 0.5813], ["Si", 0.3358, 0.1742, 0.58], ["Si", 0.5018, 0.5026, 0.5795], ["Si", 0.6707, 0.8323, 0.581], ["Si", 0.5002, 0.0039, 0.5811], ["Si", 0.6695, 0.3364, 0.5806], ["Si", 0.8394, 0.6661, 0.5796], ["Si", 0.8359, 0.1699, 0.5798], ["C", 0.1689, 0.6727, 0.5665], ["C", 0.3384, 0.0086, 0.5663], ["C", 0.1647, 0.1661, 0.5674], ["C", 0.335, 0.5027, 0.5666], ["C", 0.5015, 0.8341, 0.5693], ["C", 0.5039, 0.3369, 0.5666], ["C", 0.6704, 0.6669, 0.5673], ["C", 0.8333, 0.0015, 0.567], ["C", 0.6679, 0.1684, 0.5677], ["C", 0.838, 0.4995, 0.5675], ["C", 0.0028, 0.8367, 0.5672], ["C", 0.0038, 0.3378, 0.5681], ["Si", 0.1666, 0.6673, 0.5272], ["Si", 0.3345, 0.002, 0.5269], ["Si", 0.1657, 0.166, 0.5274], ["Si", 0.3334, 0.5006, 0.5272], ["Si", 0.5002, 0.8333, 0.5281], ["Si", 0.5008, 0.3338, 0.5271], ["Si", 0.667, 0.6663, 0.5273], ["Si", 0.8333, 0.0001, 0.5273], ["Si", 0.6664, 0.1667, 0.5275], ["Si", 0.8346, 0.4996, 0.5275], ["Si", 0.0006, 0.8341, 0.5273], ["Si", 0.0011, 0.3347, 0.5277], ["C", 0.1667, 0.5, 0.5139], ["C", 0.3333, 0.8333, 0.5139], ["C", 0.1667, 1.0, 0.5139], ["C", 0.3333, 0.3333, 0.5139], ["C", 0.5, 0.6667, 0.5139], ["C", 0.5, 0.1667, 0.5139], ["C", 0.6667, 0.5, 0.5139], ["C", 0.8333, 0.8333, 0.5139], ["C", 0.6667, 1.0, 0.5139], ["C", 0.8333, 0.3333, 0.5139], ["C", 0.0, 0.6667, 0.5139], ["C", 0.0, 0.1667, 0.5139], ["Si", 0.1667, 0.5, 0.4738], ["Si", 0.3333, 0.8333, 0.4738], ["Si", 0.1667, 1.0, 0.4738], ["Si", 0.3333, 0.3333, 0.4738], ["Si", 0.5, 0.6667, 0.4738], ["Si", 0.5, 0.1667, 0.4738], ["Si", 0.6667, 0.5, 0.4738], ["Si", 0.8333, 0.8333, 0.4738], ["Si", 0.6667, 1.0, 0.4738], ["Si", 0.8333, 0.3333, 0.4738], ["Si", 0.0, 0.6667, 0.4738], ["Si", 0.0, 0.1667, 0.4738], ["C", 0.1667, 0.6667, 0.4604], ["C", 0.3333, 0.0, 0.4604], ["C", 0.1667, 0.1667, 0.4604], ["C", 0.3333, 0.5, 0.4604], ["C", 0.5, 0.8333, 0.4604], ["C", 0.5, 0.3333, 0.4604], ["C", 0.6667, 0.6667, 0.4604], ["C", 0.8333, 0.0, 0.4604], ["C", 0.6667, 0.1667, 0.4604], ["C", 0.8333, 0.5, 0.4604], ["C", 0.0, 0.8333, 0.4604], ["C", 0.0, 0.3333, 0.4604], ["Si", 0.1667, 0.6667, 0.4205], ["Si", 0.3333, 0.0, 0.4205], ["Si", 0.1667, 0.1667, 0.4205], ["Si", 0.3333, 0.5, 0.4205], ["Si", 0.5, 0.8333, 0.4205], ["Si", 0.5, 0.3333, 0.4205], ["Si", 0.6667, 0.6667, 0.4205], ["Si", 0.8333, 0.0, 0.4205], ["Si", 0.6667, 0.1667, 0.4205], ["Si", 0.8333, 0.5, 0.4205], ["Si", 0.0, 0.8333, 0.4205], ["Si", 0.0, 0.3333, 0.4205], ["C", 1.0, 0.5, 0.4073], ["C", 0.1667, 0.8333, 0.4073], ["C", 0.0, 0.0, 0.4073], ["C", 0.1667, 0.3333, 0.4073], ["C", 0.3333, 0.6667, 0.4073], ["C", 0.3333, 0.1667, 0.4073], ["C", 0.5, 0.5, 0.4073], ["C", 0.6667, 0.8333, 0.4073], ["C", 0.5, 1.0, 0.4073], ["C", 0.6667, 0.3333, 0.4073], ["C", 0.8333, 0.6667, 0.4073], ["C", 0.8333, 0.1667, 0.4073], ["Si", 1.0, 0.5, 0.3671], ["Si", 0.1667, 0.8333, 0.3671], ["Si", 0.0, 0.0, 0.3671], ["Si", 0.1667, 0.3333, 0.3671], ["Si", 0.3333, 0.6667, 0.3671], ["Si", 0.3333, 0.1667, 0.3671], ["Si", 0.5, 0.5, 0.3671], ["Si", 0.6667, 0.8333, 0.3671], ["Si", 0.5, 1.0, 0.3671], ["Si", 0.6667, 0.3333, 0.3671], ["Si", 0.8333, 0.6667, 0.3671], ["Si", 0.8333, 0.1667, 0.3671], ["C", 0.1667, 0.6667, 0.3538], ["C", 0.3333, 0.0, 0.3538], ["C", 0.1667, 0.1667, 0.3538], ["C", 0.3333, 0.5, 0.3538], ["C", 0.5, 0.8333, 0.3538], ["C", 0.5, 0.3333, 0.3538], ["C", 0.6667, 0.6667, 0.3538], ["C", 0.8333, 0.0, 0.3538], ["C", 0.6667, 0.1667, 0.3538], ["C", 0.8333, 0.5, 0.3538], ["C", 0.0, 0.8333, 0.3538], ["C", 0.0, 0.3333, 0.3538], ["H", 0.1667, 0.6667, 0.3311], ["H", 0.3333, 0.0, 0.3311], ["H", 0.1667, 0.1667, 0.3311], ["H", 0.3333, 0.5, 0.3311], ["H", 0.5, 0.8333, 0.3311], ["H", 0.5, 0.3333, 0.3311], ["H", 0.6667, 0.6667, 0.3311], ["H", 0.8333, 0.0, 0.3311], ["H", 0.6667, 0.1667, 0.3311], ["H", 0.8333, 0.5, 0.3311], ["H", 0.0, 0.8333, 0.3311], ["H", 0.0, 0.3333, 0.3311], ["Si", 0.9974, 0.4949, 0.0021], ["Si", 0.1566, 0.8201, 0.9982], ["Si", 0.9991, 0.0009, 0.0001], ["Si", 0.1634, 0.3333, 0.999], ["Si", 0.3318, 0.6661, 0.0017], ["Si", 0.3352, 0.1599, 0.9978], ["Si", 0.4978, 0.4978, 0.0068], ["Si", 0.6666, 0.8374, 0.9994], ["Si", 0.4974, 0.9971, 0.0004], ["Si", 0.6627, 0.3256, 0.9979], ["Si", 0.8258, 0.6645, 0.9981], ["Si", 0.8316, 0.1658, 0.0019], ["C", 0.164, 0.6633, 0.0146], ["C", 0.3262, 0.9912, 0.0122], ["C", 0.1702, 0.1682, 0.0112], ["C", 0.3307, 0.4973, 0.0138], ["C", 0.4986, 0.8321, 0.0132], ["C", 0.4987, 0.3301, 0.0125], ["C", 0.664, 0.6674, 0.0131], ["C", 0.8333, 0.9987, 0.0142], ["C", 0.6626, 0.1643, 0.0141], ["C", 0.8283, 0.4973, 0.0112], ["C", 0.9951, 0.8296, 0.0118], ["C", 0.9995, 0.3307, 0.0147], ["Si", 0.1665, 0.6672, 0.0538], ["Si", 0.331, 0.9975, 0.0526], ["Si", 0.1675, 0.1673, 0.0525], ["Si", 0.3322, 0.4991, 0.0542], ["Si", 0.4999, 0.8339, 0.0533], ["Si", 0.4997, 0.332, 0.0536], ["Si", 0.6669, 0.6677, 0.0538], ["Si", 0.8332, 0.9997, 0.0535], ["Si", 0.6659, 0.1666, 0.0534], ["Si", 0.8321, 0.4992, 0.0526], ["Si", 0.9992, 0.8322, 0.0526], ["Si", 0.0002, 0.3324, 0.0539], ["C", 0.1667, 0.5, 0.0666], ["C", 0.3333, 0.8333, 0.0666], ["C", 0.1667, 1.0, 0.0666], ["C", 0.3333, 0.3333, 0.0666], ["C", 0.5, 0.6667, 0.0666], ["C", 0.5, 0.1667, 0.0666], ["C", 0.6667, 0.5, 0.0666], ["C", 0.8333, 0.8333, 0.0666], ["C", 0.6667, 1.0, 0.0666], ["C", 0.8333, 0.3333, 0.0666], ["C", 0.0, 0.6667, 0.0666], ["C", 0.0, 0.1667, 0.0666], ["Si", 0.1667, 0.5, 0.1067], ["Si", 0.3333, 0.8333, 0.1067], ["Si", 0.1667, 1.0, 0.1067], ["Si", 0.3333, 0.3333, 0.1067], ["Si", 0.5, 0.6667, 0.1067], ["Si", 0.5, 0.1667, 0.1067], ["Si", 0.6667, 0.5, 0.1067], ["Si", 0.8333, 0.8333, 0.1067], ["Si", 0.6667, 1.0, 0.1067], ["Si", 0.8333, 0.3333, 0.1067], ["Si", 0.0, 0.6667, 0.1067], ["Si", 0.0, 0.1667, 0.1067], ["C", 0.1667, 0.6667, 0.12], ["C", 0.3333, 0.0, 0.12], ["C", 0.1667, 0.1667, 0.12], ["C", 0.3333, 0.5, 0.12], ["C", 0.5, 0.8333, 0.12], ["C", 0.5, 0.3333, 0.12], ["C", 0.6667, 0.6667, 0.12], ["C", 0.8333, 0.0, 0.12], ["C", 0.6667, 0.1667, 0.12], ["C", 0.8333, 0.5, 0.12], ["C", 0.0, 0.8333, 0.12], ["C", 0.0, 0.3333, 0.12], ["Si", 0.1667, 0.6667, 0.16], ["Si", 0.3333, 0.0, 0.16], ["Si", 0.1667, 0.1667, 0.16], ["Si", 0.3333, 0.5, 0.16], ["Si", 0.5, 0.8333, 0.16], ["Si", 0.5, 0.3333, 0.16], ["Si", 0.6667, 0.6667, 0.16], ["Si", 0.8333, 0.0, 0.16], ["Si", 0.6667, 0.1667, 0.16], ["Si", 0.8333, 0.5, 0.16], ["Si", 0.0, 0.8333, 0.16], ["Si", 0.0, 0.3333, 0.16], ["C", 1.0, 0.5, 0.1732], ["C", 0.1667, 0.8333, 0.1732], ["C", 0.0, 0.0, 0.1732], ["C", 0.1667, 0.3333, 0.1732], ["C", 0.3333, 0.6667, 0.1732], ["C", 0.3333, 0.1667, 0.1732], ["C", 0.5, 0.5, 0.1732], ["C", 0.6667, 0.8333, 0.1732], ["C", 0.5, 1.0, 0.1732], ["C", 0.6667, 0.3333, 0.1732], ["C", 0.8333, 0.6667, 0.1732], ["C", 0.8333, 0.1667, 0.1732], ["Si", 1.0, 0.5, 0.2133], ["Si", 0.1667, 0.8333, 0.2133], ["Si", 0.0, 0.0, 0.2133], ["Si", 0.1667, 0.3333, 0.2133], ["Si", 0.3333, 0.6667, 0.2133], ["Si", 0.3333, 0.1667, 0.2133], ["Si", 0.5, 0.5, 0.2133], ["Si", 0.6667, 0.8333, 0.2133], ["Si", 0.5, 1.0, 0.2133], ["Si", 0.6667, 0.3333, 0.2133], ["Si", 0.8333, 0.6667, 0.2133], ["Si", 0.8333, 0.1667, 0.2133], ["C", 0.1667, 0.6667, 0.2267], ["C", 0.3333, 0.0, 0.2267], ["C", 0.1667, 0.1667, 0.2267], ["C", 0.3333, 0.5, 0.2267], ["C", 0.5, 0.8333, 0.2267], ["C", 0.5, 0.3333, 0.2267], ["C", 0.6667, 0.6667, 0.2267], ["C", 0.8333, 0.0, 0.2267], ["C", 0.6667, 0.1667, 0.2267], ["C", 0.8333, 0.5, 0.2267], ["C", 0.0, 0.8333, 0.2267], ["C", 0.0, 0.3333, 0.2267], ["H", 0.1667, 0.6667, 0.2494], ["H", 0.3333, 0.0, 0.2494], ["H", 0.1667, 0.1667, 0.2494], ["H", 0.3333, 0.5, 0.2494], ["H", 0.5, 0.8333, 0.2494], ["H", 0.5, 0.3333, 0.2494], ["H", 0.6667, 0.6667, 0.2494], ["H", 0.8333, 0.0, 0.2494], ["H", 0.6667, 0.1667, 0.2494], ["H", 0.8333, 0.5, 0.2494], ["H", 0.0, 0.8333, 0.2494], ["H", 0.0, 0.3333, 0.2494], ["Si", 0.1917, 0.5838, 0.8257], ["Si", 0.5198, 0.6193, 0.7217], ["Si", 0.0079, 0.0254, 0.9321], ["O", 0.6376, 0.2988, 0.9635], ["O", 0.0072, 0.0144, 0.9662], ["Si", 0.3376, 0.9356, 0.6355], ["O", 0.4899, 0.1609, 0.8617], ["O", 0.411, 0.0887, 0.9162], ["Si", 0.8613, 0.105, 0.7464], ["O", 0.1205, 0.6748, 0.8131], ["O", 0.5539, 0.3183, 0.6667], ["O", 0.2032, 0.7902, 0.7641], ["O", 0.7312, 0.1549, 0.8582], ["O", 0.5956, 0.6489, 0.8058], ["O", 0.0934, 0.1152, 0.6859], ["O", 0.1775, 0.839, 0.9121], ["O", 0.0643, 0.7042, 0.6537], ["O", 0.6911, 0.8215, 0.6152], ["O", 0.6438, 0.141, 0.9235], ["O", 0.1597, 0.64, 0.7169], ["O", 0.6324, 0.4374, 0.7894], ["Si", 0.6188, 0.7346, 0.8898], ["O", 0.3003, 0.191, 0.8308], ["O", 0.6096, 0.7934, 0.7288], ["O", 0.8395, 0.1736, 0.614], ["O", 0.1536, 0.5901, 0.925], ["O", 0.3384, 0.2045, 0.6145], ["O", 0.6904, 0.0516, 0.7486], ["O", 0.2164, 0.0106, 0.8723], ["O", 0.7929, 0.9969, 0.6562], ["O", 0.9111, 0.5938, 0.7793], ["Si", 0.8279, 0.1592, 0.6476], ["Si", 0.9037, 0.6672, 0.646], ["O", 0.4454, 0.6365, 0.8828], ["O", 0.9787, 0.2612, 0.6635], ["O", 0.3223, 0.9566, 0.8248], ["Si", 0.2389, 0.8021, 0.7289], ["Si", 0.0292, 0.2201, 0.6921], ["O", 0.2001, 0.87, 0.613], ["Si", 0.7334, 0.7312, 0.8272], ["O", 0.8135, 0.3865, 0.8207], ["Si", 0.2903, 0.2141, 0.7976], ["O", 0.6688, 0.3386, 0.6151], ["O", 0.1918, 0.3381, 0.615], ["Hf", 0.5651, 0.0558, 0.8836], ["O", 0.6469, 0.8907, 0.9023], ["Hf", 0.4283, 0.9969, 0.7897], ["O", 0.9188, 0.6203, 0.9236], ["O", 0.1817, 0.9045, 0.7173], ["O", 0.0995, 0.1531, 0.7959], ["Hf", 0.2448, 0.0705, 0.6917], ["O", 0.5242, 0.5509, 0.7523], ["O", 0.3415, 0.1254, 0.7783], ["Si", 0.177, 0.6429, 0.64], ["Hf", 0.7297, 0.0222, 0.9388], ["Si", 0.5302, 0.5099, 0.7844], ["O", 0.809, 0.6306, 0.8271], ["Si", 0.069, 0.7326, 0.7862], ["O", 0.5055, 0.0061, 0.9653], ["Si", 0.5106, 0.1457, 0.947], ["O", 0.3698, 0.154, 0.9644], ["O", 0.4841, 0.0112, 0.6157], ["O", 0.3684, 0.5959, 0.711], ["O", 0.9176, 0.859, 0.9219], ["O", 0.6704, 0.6474, 0.9119], ["Si", 0.0254, 0.2724, 0.7959], ["Si", 0.0905, 0.7013, 0.932], ["Si", 0.6927, 0.3457, 0.6488], ["O", 0.615, 0.1279, 0.8063], ["O", 0.3638, 0.3847, 0.7917], ["Si", 0.3391, 0.3485, 0.6274], ["O", 0.8305, 0.1696, 0.9684], ["O", 0.0324, 0.5265, 0.6168], ["O", 0.3694, 0.6819, 0.8286], ["O", 0.1704, 0.3683, 0.964], ["O", 0.41, 0.8581, 0.8731], ["Si", 0.241, 0.0074, 0.9058], ["O", 0.9744, 0.9864, 0.616], ["O", 0.7207, 0.2155, 0.6585], ["O", 0.5694, 0.5415, 0.6983], ["O", 0.9662, 0.2563, 0.7641], ["O", 0.1697, 0.0923, 0.9207], ["O", 0.3471, 0.3667, 0.6617], ["O", 0.4171, 0.8925, 0.7271], ["O", 0.3246, 0.0431, 0.6578], ["Si", 0.8309, 0.8944, 0.6364], ["O", 0.1778, 0.5758, 0.8608], ["Si", 0.9652, 0.9652, 0.7902], ["O", 0.181, 0.5393, 0.6657], ["Si", 0.1654, 0.5143, 0.9539], ["O", 0.8464, 0.8938, 0.815], ["O", 0.8966, 0.9853, 0.7616], ["Si", 0.3554, 0.6933, 0.8637], ["O", 0.8896, 0.1886, 0.8163], ["O", 0.6979, 0.7552, 0.8592], ["O", 0.8614, 0.7895, 0.6573], ["O", 0.9237, 0.1042, 0.9217], ["O", 0.4821, 0.8519, 0.776], ["Si", 0.7905, 0.5068, 0.8043], ["Si", 0.8176, 0.6918, 0.9302], ["O", 0.8062, 0.5068, 0.6592], ["Si", 0.47, 0.3798, 0.6845], ["O", 0.6723, 0.8534, 0.9654], ["Si", 0.2068, 0.5377, 0.6987], ["O", 0.0505, 0.8766, 0.7897], ["O", 0.3843, 0.2585, 0.7088], ["O", 0.1264, 0.3701, 0.7092], ["O", 0.3154, 0.6465, 0.9675], ["O", 0.8961, 0.1248, 0.7139], ["O", 0.8547, 0.663, 0.6134], ["O", 0.1283, 0.781, 0.964], ["O", 0.4834, 0.4878, 0.6143], ["O", 0.134, 0.4326, 0.8076], ["Si", 0.7562, 0.2137, 0.8261], ["O", 0.3217, 0.8013, 0.6531], ["Si", 0.5496, 0.8888, 0.7444], ["Si", 0.3336, 0.0776, 0.8472], ["O", 0.0153, 0.4919, 0.968], ["O", 0.7911, 0.6622, 0.9643], ["O", 0.2981, 0.6469, 0.6148]]}, "definitions": "The barrier for holes is the channel's valence edge less the insulator's, and that for electrons is the insulator's conduction edge less the channel's. By our own rule, the glass's valence edge passes over one filled level for every 20 anions, which in oxides usually puts it 0.2 to 0.7 eV under the highest, and with nitrogen can put it further. Its conduction edge passes over up to as many empty levels that are spread over fewer than ten atoms.", "run_times": ["r²SCAN and HSE06 on the channel's crystal (8 atoms): 8 s on 16 vCPUs (Intel Xeon).", "melt, quench and vibrations of the glass with PET-MAD, 6 runs (114 atoms): 2,569 to 2,647 s each on 4 vCPUs (AMD EPYC).", "r²SCAN relaxation of the glass in the DFT code, 6 runs (114 atoms): 123 to 323 s each on 16 vCPUs (AMD EPYC, Intel Xeon).", "levels of the glass in the DFT code, once with HSE06 and twice with dielectric-dependent PBE0, 6 runs (114 atoms): 223 to 369 s each on 16 vCPUs (AMD EPYC, Intel Xeon).", "melt and quench of the insulator on the channel with PET-MAD, 10 runs (288 atoms): 881 to 2,048 s each on 16 vCPUs (AMD EPYC, Intel Xeon).", "r²SCAN relaxation of the stack in the DFT code, 10 runs (384 atoms): 214 to 573 s each on 16 vCPUs (AMD EPYC, Intel Xeon)."]}